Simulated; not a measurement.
{"formula": "ZrRhIn", "space_group": "P-62m", "property": "electric field gradients and quadrupole couplings", "method": {"name": "r²SCAN", "program": "dft", "known_error": "In our tests on 74 crystals, 83 quadrupole couplings of various elements lay typically 10% from the measured ones, and within 25% four times in five, though small ones can be far off."}, "notes": ["The gradients are for atoms at rest. Vzz is the tensor's principal value of largest size. A coupling is the size of eQVzz/h, for the isotope's tabulated quadrupole moment Q (Stone, IAEA, INDC(NDS)-0833, 2021). A site's number counts its element's sites in the structure's order.", "Spin–orbit coupling is left out, which can move the gradients at and beside In. In our tests it moved some heavy elements' by next to nothing, and Bi's in Bi₂Se₃ by over half."], "caution": "Some of these results are doubtful; see the notes after them.", "structure": {"cell": {"a": 7.611, "c": 3.376}, "sites": [["Zr", "3f", 0.395, 0, 0], ["Rh", "1a", 0, 0, 0], ["Rh", "2d", "1/3", "2/3", 0.5], ["In", "3g", 0.7258, 0, 0.5]], "relaxed_in": "r²SCAN", "starting_structure": "a calculated one from the Alexandria database"}, "values": {"sites": {"Zr": {"Vzz_1e21_V_per_m2": -2.44, "asymmetry": 0.86, "isotope": "91Zr", "quadrupole_coupling_size_MHz": 10.4, "highest_NQR_line_MHz": 2.81}, "Rh1": {"Vzz_1e21_V_per_m2": 9.63, "asymmetry": 0.0}, "Rh2": {"Vzz_1e21_V_per_m2": 13.9, "asymmetry": 0.0}, "In": {"Vzz_1e21_V_per_m2": 8.28, "asymmetry": 0.19, "Vzz_axis": "along c", "isotope": "115In", "quadrupole_coupling_size_MHz": 155, "highest_NQR_line_MHz": 25.7}}}, "ground_state": {"method": "r²SCAN", "program": "dft", "energy_above_hull_meV_per_atom": 28, "magnetic_order": "none"}, "notes_on_the_results": {"notes": ["By Löwdin's projections, In's p orbital along the axis of Vzz holds 0.74 electrons, and the two across it 0.85 each on average. These counts move charge from anions to cations, so they compare only between sites with like neighbours, and to about 0.03 electron. In our tests an imbalance of under 0.2 electron followed the gradient poorly.", "At Zr, Rh1 and Rh2, a coarser mesh of k-points may change the gradient by up to a quarter, or by 0.04 × 10²¹ V/m² where it is small.", "Where the asymmetry is near 1, Vzz's sign and axis say little."]}, "run_times": {"this_property": ["r²SCAN single point with electric field gradients (9 atoms, 2,904 k-points): 22 s on 16 vCPUs (AMD EPYC).", "r²SCAN single point with electric field gradients (9 atoms, 1,539 k-points): 38 s on 4 vCPUs (AMD EPYC).", "r²SCAN single point (9 atoms, 735 k-points): 38 s on 4 vCPUs (AMD EPYC).", "Together these used 11 vCPU-minutes."]}}